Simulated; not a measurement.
{"formula": "MgZnSnSe4", "space_group": "I-4", "property": "electric field gradients and quadrupole couplings", "method": {"name": "r²SCAN+rVV10", "program": "dft", "known_error": "In our tests on 74 crystals, 83 quadrupole couplings of various elements lay typically 10% from the measured ones, and within 25% four times in five, though small ones can be far off."}, "notes": ["The gradients are for atoms at rest. Vzz is the tensor's principal value of largest size. A coupling is the size of eQVzz/h, for the isotope's tabulated quadrupole moment Q (Stone, IAEA, INDC(NDS)-0833, 2021).", "Spin–orbit coupling is left out, which can move the gradients at and beside Sn. In our tests it moved some heavy elements' by next to nothing, and Bi's in Bi₂Se₃ by over half.", "The remaining notes are on the crystal's structure and ground state.", "The gap in r²SCAN+rVV10 is typically 20 to 30% too narrow, by our tests.", "With spin–orbit coupling a gap in r²SCAN+rVV10 is usually too narrow, so it needn't be nearer the real one than the gap without."], "values": {"sites": {"Mg": {"Vzz_1e21_V_per_m2": 0.077, "asymmetry": 0.0, "isotope": "25Mg", "quadrupole_coupling_size_MHz": 0.371, "highest_NQR_line_MHz": 0.111}, "Zn": {"Vzz_1e21_V_per_m2": 0.64, "asymmetry": 0.0, "Vzz_axis": "along c", "isotope": "67Zn", "quadrupole_coupling_size_MHz": 1.88, "highest_NQR_line_MHz": 0.563}, "Sn": {"Vzz_1e21_V_per_m2": -0.59, "asymmetry": 0.0}, "Se": {"Vzz_1e21_V_per_m2": 28.2, "asymmetry": 0.51}}}, "structure": {"cell": {"a": 5.737, "c": 11.21}, "sites": [["Mg", "2a", 0, 0, 0], ["Zn", "2c", 0, 0.5, 0.25], ["Sn", "2b", 0, 0, 0.5], ["Se", "8g", 0.2352, 0.259, 0.6395]], "relaxed_in": "r²SCAN+rVV10", "starting_structure": "a calculated one from the Alexandria database"}, "ground_state": {"method": "r²SCAN+rVV10", "program": "dft", "energy_above_hull_meV_per_atom": 43, "magnetic_order": "none"}, "run_times": {"this_property": ["r²SCAN+rVV10 single point with electric field gradients (7 atoms, 200 k-points): 24 s on 4 vCPUs (AMD EPYC)."]}}